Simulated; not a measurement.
{"formula": "NH4CaBr3", "space_group": "P2_1", "property": "relaxed structure and formation energy", "method": {"name": "r²SCAN+rVV10", "program": "dft", "known_error": "On layered crystals in our tests, it missed measured formation enthalpies by 0.08 eV per atom and volumes by 1.9% on average. Its competing phases and elements may have used any of our builds. Put on one zero, their energies agreed within 0.13 meV per atom in nine of ten, but about one magnetic run in fifty ended in another state."}, "notes": ["The hull is built from a list of measured and predicted phases of these elements, in the same method. Most of those were relaxed by a learned potential and then loosely by DFT, which in a few left the potential's cell as it was.", "The formation energy leaves out zero-point energy, which matters with so much hydrogen, and in our tests those of compounds rich in N–H bonds lay 0.06 to 0.19 eV per atom below their measured enthalpies.", "A label such as H1 counts that element's sites, in the structure's order.", "The formation energy is relative to fcc Ca, N₂ molecules, H₂ molecules and solid Br₂.", "Our list of phases has no other structure of this formula, so none was compared.", "The gap in r²SCAN+rVV10 is typically 20 to 30% too narrow, by our tests."], "values": {"formation_energy_eV_per_atom": -1.173, "energy_above_hull_meV_per_atom": 0, "cohesive_energy_eV_per_atom": 3.48, "band_gap_eV": 5.04, "gap_is_direct": true, "least_direct_gap_eV": 5.04, "density_g_per_cm3": 3.05, "volume_Å3_per_atom": 17.99, "magnetic_order": "none", "dimensions_of_bonding": 2, "is_polar": true, "nearest_neighbours_Å": {"N–H": 1.02, "H–Br": 2.42, "Ca–Br": 2.85}, "neighbours": {"Ca": "6 Br at 2.85 to 2.92 Å [CaBr₆ octahedron, angles 86 to 94°]", "N": "4 H (1 at 1.02 and 3 at 1.03 Å)", "H1, H2 and H3": "1 N at 1.03 Å, facing 1 Br at 2.42 to 2.47 Å (N–H···Br 146 to 173°)", "H4": "1 N at 1.02 Å, facing 1 Br at 2.68 Å (N–H···Br 142°)", "Br1, Br2 and Br3": "1 H at 2.42 to 2.47 Å (bonded to another atom) and 2 Ca at 2.85 to 2.92 Å (Ca–Br–Ca 93 to 143°)"}, "lowest_mixture_of_other_formulas": [{"formula": "NH4Br", "space_group": "P-43m", "share_of_atoms": 0.667, "formation_energy_eV_per_atom": -0.6, "structure_is_from": "the Materials Project"}, {"formula": "CaBr2", "space_group": "R-3m", "share_of_atoms": 0.333, "formation_energy_eV_per_atom": -2.298, "structure_is_from": "Alexandria"}], "energy_above_that_mixture_meV_per_atom": -7}, "structure": {"cell": {"a": 4.244, "b": 10.803, "c": 7.364, "beta": 106.41}, "sites": [["Ca", "2a", 0.0059, 0, 0.4958], ["N", "2a", 0.2457, 0.7571, 0.0035], ["H", "2a", 0.0367, 0.7851, 0.903], ["H", "2a", 0.1833, 0.7175, 0.1156], ["H", "2a", 0.374, 0.6951, 0.9456], ["H", "2a", 0.386, 0.8337, 0.0527], ["Br", "2a", 0.0731, 0.2489, 0.6291], ["Br", "2a", 0.3635, 0.4488, 0.2365], ["Br", "2a", 0.373, 0.0521, 0.224]], "relaxed_in": "r²SCAN+rVV10", "before_relaxation": {"source": "a calculated one from the Alexandria database", "space_group": "P2_1", "cell": {"a": 4.307, "b": 10.928, "c": 7.658, "beta": 104.78}, "sites": [["Ca", "2a", 0.0303, 0, 0.4929], ["N", "2a", 0.2382, 0.7654, 0.0057], ["H", "2a", 0.0445, 0.8025, 0.9107], ["H", "2a", 0.16, 0.7301, 0.1135], ["H", "2a", 0.3482, 0.6985, 0.9465], ["H", "2a", 0.3971, 0.8353, 0.0561], ["Br", "2a", 0.0691, 0.2481, 0.6339], ["Br", "2a", 0.3526, 0.4464, 0.2513], ["Br", "2a", 0.415, 0.053, 0.2314]]}}, "notes_on_the_results": {"notes": ["DFT reaches this structure both by itself and after a learned potential has taken the relaxation's first steps. No distortion of lower symmetry was looked for, except any that an order of spins or orbitals brings, so the crystal may be unstable against one.", "Through its 6 Br, Ca shares edges with 2 Ca, and corners with 2 Ca (Ca–Br–Ca 143°). That count leaves out N.", "The strongest bonds, judged by their lengths, form layers and separate NH₄ groups, and the shortest contact between those is H–Br at 2.42 Å. Between atoms other than H it is N–Br at 3.35 Å.", "The CaBr₂ in the mixture lies 7 meV per atom below a measured form, which is in space group Pnnm (COD 4031227).", "The relaxed crystal is itself among the listed phases, one from Alexandria.", "No moments survive from a start with parallel spins.", "The band gap is direct, at Γ."]}, "run_times": {"relaxation_and_ground_state": ["The learned potential PET-MAD, first guess at the structure, which DFT may not use (18 atoms): 13 s on 4 vCPUs (Intel Xeon).", "r²SCAN+rVV10 single point, 2 runs (18 atoms, 36 k-points, spin-polarised): 8 s each on 16 vCPUs (AMD EPYC).", "r²SCAN+rVV10 relaxation, 4 runs (18 atoms): from 7 s (20 k-points, 5 steps) to 13 s (128 k-points, 2 steps) on 16 vCPUs (AMD EPYC), summing to 41 s.", "r²SCAN+rVV10 single point with band energies (18 atoms, 36 k-points, bands at 82 k-points): 13 s on 16 vCPUs (AMD EPYC).", "r²SCAN+rVV10 single point with band energies (18 atoms, 36 k-points, bands at 11 k-points): 12 s on 4 vCPUs (AMD EPYC).", "Together these used 20 vCPU-minutes."]}}